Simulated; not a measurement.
{"formula": "Pr2GeO4(CN2)", "space_group": "P-1", "property": "orbital make-up of the electronic states", "method": {"name": "r²SCAN, with Löwdin's projections of the states", "program": "our DFT code", "known_error": "In our tests on 61 crystals, our DFT code and VASP agreed within 0.05 eV on a centre and 1 point on a share nine times in ten, but another choice of orbitals often changes a share by 10 to 60% of itself, and typically moves a centre by 0.1 eV, or by 0.3 for an early metal's d and 0.7 for a metal's p."}, "notes": ["Our DFT code projects the states on free atoms' orbitals, made orthogonal by Löwdin's method, and our own script averages over energy, so counts and shares are approximate.", "A shell's centre is the mean energy of the middle 80% of its filled states, over all its element's atoms, and its marks are the means around their 10% and 90% points. Its count includes its share of the bonds, so a formally empty shell has one too.", "What a shell has below the lowest energy that is counted, as in the 2s bands of N, O and F, is left out, so its count can be short.", "Energies are from the valence-band top, and states are counted down to −12 eV, or −17 for Ge 4s. A shell may have gaps between its marks, so its centre is a mean and needn't be a level. Weight in a distant band can pull a mark far out, and the centre too.", "The shares of the highest filled and the lowest empty state are means over any states that are degenerate with them. Those within 0.3 eV can differ, since a flatter band nearby can outweigh that state.", "The rest of the states lies in shells that aren't named, such as most elements' outer s, or in no orbital, as between the atoms. At the lowest empty state it is so large that the named shells are a poor description. Most metals' empty p shells aren't projected on, so their neighbours' counts and shares take in part of that weight.", "The d shell of Pr is wide enough to take in part of the neighbours' states, so its weight in the filled states can be too high.", "The remaining notes are on the crystal's structure and ground state.", "Pr is calculated as trivalent, with its 4f electrons held in the core, so their moment and levels are left out. Its PAW file is pslibrary's, regenerated with an added f projector that was set by agreement with VASP.", "Pr's filled 4f level can really lie above the anions' bands, and narrow the gap greatly.", "The gap in r²SCAN is usually too narrow, unless a real 4f level lies inside it."], "structure": {"cell": {"a": 6.599, "b": 6.775, "c": 6.921, "alpha": 85.74, "beta": 72.18, "gamma": 73.7}, "sites": [["Pr", "2i", 0.0427, 0.1739, 0.2229], ["Pr", "2i", 0.4299, 0.2624, 0.6656], ["Ge", "2i", 0.4572, 0.7941, 0.8197], ["C", "2i", 0.0671, 0.6745, 0.3097], ["O", "2i", 0.2116, 0.9947, 0.8869], ["O", "2i", 0.3529, 0.1086, 0.3797], ["O", "2i", 0.3783, 0.6297, 0.6891], ["O", "2i", 0.3938, 0.2764, 0.0104], ["N", "2i", 0.0208, 0.4388, 0.7439], ["N", "2i", 0.1477, 0.7947, 0.367]], "relaxed_in": "r²SCAN", "starting_structure": "a calculated one from the Open Quantum Materials Database"}, "values": {"filled_shells": {"Pr 5d": {"electrons_per_atom": 1.2, "centre_eV": -3.47, "lower_mark_eV": -5.6, "upper_mark_eV": -1.1}, "Ge 4s": {"electrons_per_atom": 0.6, "centre_eV": -7.35, "lower_mark_eV": -10.2, "upper_mark_eV": -6.6}, "Ge 4p": {"electrons_per_atom": 0.9, "centre_eV": -4.55, "lower_mark_eV": -5.2, "upper_mark_eV": -3.5}, "C 2p": {"electrons_per_atom": 1.9, "centre_eV": -4.48, "lower_mark_eV": -5.1, "upper_mark_eV": -3.5}, "O 2p": {"electrons_per_atom": 4.9, "centre_eV": -2.91, "lower_mark_eV": -5.5, "upper_mark_eV": -1.7}, "N 2p": {"electrons_per_atom": 3.9, "centre_eV": -2.78, "lower_mark_eV": -5.4, "upper_mark_eV": -0.4}}, "shares_within_0.3_eV_of_the_valence_band_top_percent": {"N 2p": 87, "O 2p": 6, "Pr 5d": 4, "the rest": 3}, "shares_within_0.3_eV_of_the_conduction_band_bottom_percent": {"Pr 5d": 49, "C 2p": 9, "Ge 4s": 8, "O 2p": 7, "N 2p": 4, "Ge 4p": 3, "the rest": 19}, "shares_of_the_highest_filled_state_percent": {"N 2p": 89, "O 2p": 7, "Pr 5d": 2, "the rest": 3}, "shares_of_the_lowest_empty_state_percent": {"Ge 4s": 13, "O 2p": 11, "Ge 4p": 6, "Pr 5d": 4, "N 2p": 1, "the rest": 64}}, "ground_state": {"method": "r²SCAN", "program": "our DFT code", "energy_above_hull_meV_per_atom": 7, "magnetic_order_without_4f_moments": "none"}, "run_times": {"this_property": ["Our DFT code, r²SCAN single point with density of states (20 atoms, 4×4×4 k-mesh, 9×9×9 k-mesh for the density of states): 1.8 min on 16 vCPUs (Intel Xeon)."]}}